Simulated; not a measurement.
{"formula": "KBa2LaF8", "space_group": "I-4m2", "property": "band gap", "method": {"name": "HSE06, without phonons or spin–orbit coupling, but for the values that name the coupling", "program": "dft"}, "notes": ["Coordinates of k are in the reciprocal axes of the conventional cell."], "structure": {"cell": {"a": 6.04, "c": 12.164}, "sites": [["K", "2a", 0, 0, 0], ["Ba", "2b", 0, 0, 0.5], ["Ba", "2c", 0, 0.5, 0.25], ["La", "2d", 0, 0.5, 0.75], ["F", "16j", 0.2309, 0.2613, 0.6342]], "relaxed_in": "r²SCAN", "starting_structure": "a calculated one from the Alexandria database"}, "values": {"band_gap_eV": 8.89, "gap_type": "indirect", "valence_top_at": "zone-boundary point k = (0.5, 0.5, 0)", "conduction_bottom_at": "Γ", "least_direct_gap_eV": 8.93, "least_direct_gap_at": "Γ", "band_gap_with_spin_orbit_eV": 8.84}, "ground_state": {"method": "r²SCAN", "program": "dft", "energy_above_hull_meV_per_atom": 12, "band_gap_eV": 7.41, "magnetic_order": "none"}, "notes_on_the_results": {"notes": ["The gap with spin–orbit coupling is HSE06's, less the 0.05 eV that the coupling takes from the gap in r²SCAN on this structure."], "on_the_method": {"known_error": "In our tests on 19 halides to which it gave over 6 eV, HSE06 was 2 eV narrower than the measured gap on average."}}, "run_times": {"this_property": ["HSE06 single point with band energies (12 atoms, 3×3×3 k-mesh, bands at 8 k-points): 14 s on 16 vCPUs (AMD EPYC).", "r²SCAN+SOC single point with band energies (12 atoms, 75 k-points, with a search for the band edges over many further k-points): 23 s on 16 vCPUs (AMD EPYC).", "Together these used 9.9 vCPU-minutes.", "Of these, the runs added for a study of the band edges with spin–orbit coupling (methods run: r²SCAN+SOC) used 6.1 vCPU-minutes.", "A calculation may also rest on runs that weren't added for it."]}}